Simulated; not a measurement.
{"formula": "LuNiSi3", "space_group": "Cmmm", "property": "relaxed structure and ground state", "method": {"name": "BLYP", "program": "dft", "in_general": "The crystal is relaxed with density functional theory in a plane-wave PAW code, using BLYP, a GGA functional, with spin. DFT starts from a learned potential's guess (PET-MAD or PET-OMat) where that lies near the starting structure, and from the starting structure too where the guess goes far. A few collinear magnetic orders are tried wherever a moment survives, and the relaxation keeps the starting symmetry unless such an order lowers it. All this is at 0 K, for perfectly ordered crystals, without zero-point energy, spin–orbit coupling, a Hubbard U or long-range dispersion forces."}, "values": {"volume_Å3_per_atom": 16.66, "density_g_per_cm3": 6.34, "formation_energy_eV_per_atom": -0.457, "band_gap_eV": 0.0, "magnetic_order": "none"}, "structure": {"cell": {"a": 3.971, "b": 21.032, "c": 3.989}, "sites": [["Lu", "4i", 0, 0.1695, 0], ["Ni", "4j", 0, 0.3896, 0.5], ["Si", "4i", 0, 0.4435, 0], ["Si", "4j", 0, 0.0566, 0.5], ["Si", "4j", 0, 0.2821, 0.5]], "relaxed_in": "BLYP", "starting_structure": "a calculated one, made by putting other elements into a structure from the Materials Project or the Crystallography Open Database and relaxing it with the learned potential PET-OMat", "before_relaxation": {"space_group": "Cmmm", "cell": {"a": 3.9, "b": 20.85, "c": 3.896}, "sites": [["Lu", "4i", 0, 0.1686, 0], ["Ni", "4j", 0, 0.3879, 0.5], ["Si", "4i", 0, 0.4437, 0], ["Si", "4j", 0, 0.0565, 0.5], ["Si", "4j", 0, 0.2814, 0.5]]}}, "notes_on_the_results": {"notes": ["Relaxed LuNiSi₃: space group Cmmm, 10 atoms in the primitive cell, 16.66 Å³ per atom, 6.34 g/cm³", "Neighbours: Lu has 10 Si (4 at 2.99 and 6 at 3.10 Å) and 4 Ni at 3.08 Å. Ni has 5 Si (1 at 2.26 and 4 at 2.29 Å) and 4 Lu at 3.08 Å. Si1 has 2 Ni at 2.29 Å, 1 Si at 2.38 Å and 2 Lu at 3.10 Å [4 more Si at 2.81 Å]. Si2 has 2 Ni at 2.29 Å, 1 Si at 2.38 Å and 2 Lu at 3.10 Å [4 more Si at 2.81 Å]. Si3 has 1 Ni at 2.26 Å, 2 Si at 2.40 Å and 6 Lu (4 at 2.99 and 2 at 3.10 Å). The shortest Lu–Lu distance is 3.93 Å and Ni–Ni 3.97 Å.", "Formation energy: −0.457 eV per atom, from hcp Lu (space group P6_3/mmc), ferromagnetic fcc Ni (space group Fm-3m) and Si (space group Fd-3m).", "Magnetism: no moments. No lower state came from starting with parallel spins.", "Band gap (BLYP): none, so it is a metal. The density of states at the Fermi level, averaged over about 0.1 eV, is 0.26 per eV per atom."]}, "run_times": {"this_calculation": ["The learned potential PET-OMat, first guess at the structure, which DFT may not use (10 atoms): 8 s on 4 vCPUs (AMD EPYC).", "BLYP single point, 5 runs (10 atoms): from 10 s (60 k-points, spin-polarised) to 28 s (560 k-points) on 4 vCPUs (Intel Xeon), summing to 87 s.", "BLYP relaxation (10 atoms, 240 k-points, 6 steps): 36 s on 4 vCPUs (Intel Xeon).", "BLYP relaxation (10 atoms, 560 k-points, 5 steps): 10 s on 16 vCPUs (AMD EPYC).", "BLYP single point with band energies (10 atoms, 280 k-points, bands at 270 k-points): 10 s on 16 vCPUs (Intel Xeon).", "Together these used 14 vCPU-minutes."]}}